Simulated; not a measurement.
{"formula": "Cs3U2NpSe9", "space_group": "P-3m1", "property": "Bader charges", "method": {"name": "r²SCAN+rVV10, with Bader's analysis of the density", "program": "our DFT code", "known_error": "In our tests on over 100 crystals, our DFT code's and VASP's mean charges of an element differed by 0.01 e in the median, and by about 0.3 e at most, in perchlorates, where our DFT code's match a calculation with all the electrons."}, "notes": ["A Bader charge is not an oxidation state: in a salt it's usually smaller, and in an alloy it also counts how the atoms share the space.", "Our own script averages the atoms' charges, and gives any maximum of the density on a bond between two like atoms of a non-metal or metalloid to those atoms.", "Electrons between the atoms, as in an electride, count as an atom's unless the density has a maximum there.", "The values leave out spin–orbit coupling.", "The remaining notes are on the crystal's structure and ground state.", "A partly filled 5f shell has several states in r²SCAN, and a calculation can end in one that is up to 0.1 eV per atom above the lowest, with another gap and another ranking of the magnetic orders.", "The ground state's moments on uranium and neptunium are the spins alone, without the orbital moments that spin–orbit coupling brings. The real moments on uranium and neptunium, and their order, may be quite different, or they may vanish.", "r²SCAN puts the filled 5f levels of uranium and neptunium too high and the empty ones too low, which can close a gap, and then makes its magnetic order unreliable.", "r²SCAN+rVV10 can give a metal moments that are too large, or that the real one lacks, and can choose the wrong order."], "caution": "The crystal's structure or ground state is in some doubt; see the notes after the results.", "values": {"mean_charges_e": {"Cs": 0.81, "U": 1.99, "Np": 1.89, "Se": -0.92}, "mean_basin_volumes_Å3": {"Cs": 37.0, "U": 19.5, "Np": 19.9, "Se": 35.8}}, "structure": {"cell": {"a": 7.739, "c": 9.485}, "sites": [["Cs", "1a", 0, 0, 0], ["Cs", "2d", "1/3", "2/3", 0.3341], ["U", "2d", "1/3", "2/3", 0.8328], ["Np", "1b", 0, 0, 0.5], ["Se", "3e", 0.5, 0, 0], ["Se", "6i", 0.1681, 0.8319, 0.6694]], "relaxed_in": "r²SCAN+rVV10", "starting_structure": "a calculated one from the Alexandria database"}, "ground_state": {"method": "r²SCAN+rVV10", "program": "our DFT code", "energy_above_hull_meV_per_atom": 29, "magnetic_order": "ferromagnetic", "kind_of_order_is_decided_in_this_method": false}, "notes_on_the_results": {"notes": ["The remaining notes are on the crystal's structure and ground state.", "The magnetic order is undecided, since the lowest states are too close to rank with confidence."]}, "run_times": {"this_property": ["Our DFT code, r²SCAN+rVV10 single point with Bader charges (15 atoms, 288 k-points, spin-polarised): 2.2 min on 16 vCPUs (Intel Xeon)."]}}